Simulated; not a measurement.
{"material": "amorphous B₀.₈Sn₀.₂O₁.₆ on 4H-SiC", "family": "amorphous insulators on GaN and silicon carbide", "design": {"channel": "4H-SiC", "host": "B", "guest": "Sn", "share": 0.2, "nitrogen": 0}, "what": "one cell of amorphous B₀.₈Sn₀.₂O₁.₆", "formula": "Sn10B40O80", "method": "Quenched from the melt with the learned potential PET-MAD, which also gave the vibrations, and relaxed with its cell in r²SCAN (our DFT code). The gap with vibrations is from one snapshot, so its difference from the gap at rest is noisy. A gap is at Γ. It passes over one filled level for every 20 anions, and up to as many empty ones that are spread over fewer than ten atoms. The optical permittivity is from r²SCAN in VASP.", "check_against_measurements": {"summary": "Barriers for holes were compared with 18 photoemission values from three groups, mostly of simple oxides on GaN. A change of insulator within one group's values was 0.63 eV off, against 1.03 eV for predicting no change, but among the metal oxides alone it was hardly better than predicting no change. Barriers for electrons failed the same check (1.6 eV off, no better than no change), and oxynitrides, the interface's own dipole and the other properties are unchecked.", "properties": {"barrier for holes": {"bar": "missed, with an error in a change of 0.63 eV, where 0.5 was allowed and predicting no change gives 1.03", "least_change_taken_as_resolved": "0.65 eV"}}, "failed": {"barrier for electrons": "an error in a change of 1.63 eV, against a bar of 0.50 and 1.60 for predicting no change"}}, "known_limit": "Against 12 measured cases on GaN and SiC, ten of this method's conduction edges were within about 0.8 eV, as often high as low. MgO's was about 3 eV too low, and that of an oxide of Al and Ti 1.5 eV too high. So a change in the barrier for electrons between insulators was no better than predicting none.", "caveats": ["By our own rule, a cell is partly crystallised if its cations' strongest Bragg peak is over half a perfect crystal's. Glassy ones have 0.15 to 0.4 of it, and some lie between.", "The hybrid's gaps of these glasses can miss those of real films by about 2 eV either way. Silica's is 9.9 eV against a measured 8.9 (Afanas'ev and Stesmans, 2000), and MgO's barriers on GaN are 2.3 eV for holes and 0.1 for electrons, against a measured 1.2 and 2.8 (Supardan and colleagues, 2019)."], "quench_ps": 14.7, "partly_crystallised": false, "density_g_cm3": 2.682, "optical_permittivity_zz": 2.362, "gap_ev": {"r2scan": 3.128, "hse06": 4.311, "dielectric_dependent_pbe0": 6.886, "dielectric_dependent_pbe0_with_vibrations": 6.556}, "cations": {"B": {"anions_around": 3.05, "median_bond_angstrom": 1.371}, "Sn": {"anions_around": 5.1, "median_bond_angstrom": 2.0}}, "largest_force_left_ev_angstrom": 0.046, "structure_from_learned_potential": {"lattice_angstrom": [[12.243, 0.0, 0.0], [0.0, 12.243, 0.0], [0.0, 0.0, 12.243]], "sites_fractional": [["B", 0.5807, 0.7327, 0.1202], ["B", 0.7952, 0.5712, 0.4273], ["B", 0.7024, 0.9015, 0.16], ["O", 0.1921, 0.4081, 0.9183], ["O", 0.651, 0.4668, 0.2478], ["B", 0.912, 0.1415, 0.191], ["B", 0.18, 0.7469, 0.1458], ["B", 0.2363, 0.3206, 0.9697], ["O", 0.4063, 0.8505, 0.3889], ["O", 0.4512, 0.1983, 0.9721], ["O", 0.0039, 0.9954, 0.4809], ["B", 0.4705, 0.6367, 0.5939], ["O", 0.8591, 0.6487, 0.6303], ["O", 0.9572, 0.2001, 0.105], ["O", 0.9692, 0.8064, 0.3318], ["O", 0.8276, 0.8385, 0.6046], ["O", 0.8399, 0.6658, 0.1566], ["B", 0.3809, 0.7565, 0.1577], ["B", 0.8563, 0.7524, 0.6698], ["O", 0.7382, 0.4993, 0.4912], ["B", 0.7607, 0.152, 0.884], ["O", 0.1812, 0.9241, 0.6725], ["O", 0.5589, 0.976, 0.5776], ["O", 0.9958, 0.8993, 0.0979], ["O", 0.2842, 0.7076, 0.1318], ["B", 0.6015, 0.0394, 0.4954], ["O", 0.2711, 0.2327, 0.9095], ["O", 0.8271, 0.1477, 0.9732], ["O", 0.2905, 0.7791, 0.5969], ["Sn", 0.1733, 0.4316, 0.7607], ["O", 0.7294, 0.8821, 0.273], ["O", 0.6401, 0.3885, 0.8529], ["O", 0.7129, 0.309, 0.552], ["B", 0.684, 0.2237, 0.4815], ["O", 0.0253, 0.391, 0.3592], ["O", 0.1274, 0.7345, 0.6812], ["B", 0.9438, 0.7305, 0.8547], ["O", 0.3787, 0.2061, 0.6839], ["O", 0.2146, 0.3104, 0.6665], ["B", 0.9166, 0.2093, 0.0036], ["B", 0.4782, 0.4673, 0.7197], ["O", 0.115, 0.9343, 0.3353], ["Sn", 0.602, 0.0342, 0.7343], ["B", 0.2643, 0.2114, 0.6733], ["O", 0.3458, 0.0172, 0.3014], ["O", 0.1173, 0.7552, 0.0534], ["O", 0.9781, 0.625, 0.8476], ["B", 0.3668, 0.0931, 0.2247], ["B", 0.3783, 0.9082, 0.2998], ["B", 0.4323, 0.9901, 0.8844], ["O", 0.5783, 0.023, 0.3905], ["B", 0.9401, 0.4429, 0.4086], ["O", 0.2958, 0.3227, 0.2633], ["B", 0.4233, 0.5334, 0.4265], ["O", 0.457, 0.4534, 0.8292], ["B", 0.7895, 0.4107, 0.5398], ["O", 0.5082, 0.7397, 0.5945], ["O", 0.4919, 0.3706, 0.6583], ["B", 0.9487, 0.3607, 0.8679], ["O", 0.8639, 0.4353, 0.8826], ["O", 0.6386, 0.2221, 0.1325], ["O", 0.9386, 0.1736, 0.5334], ["O", 0.242, 0.3231, 0.0813], ["Sn", 0.9235, 0.535, 0.7247], ["O", 0.8888, 0.3782, 0.4871], ["B", 0.3555, 0.1613, 0.9274], ["O", 0.8006, 0.8901, 0.0912], ["B", 0.0715, 0.8364, 0.3023], ["B", 0.5414, 0.4219, 0.8965], ["O", 0.5283, 0.429, 0.0061], ["B", 0.944, 0.0633, 0.5464], ["B", 0.8118, 0.4684, 0.9803], ["O", 0.4992, 0.5661, 0.6786], ["O", 0.3423, 0.0579, 0.8867], ["O", 0.752, 0.6677, 0.3986], ["O", 0.5678, 0.2042, 0.7108], ["O", 0.6677, 0.1249, 0.533], ["O", 0.4721, 0.402, 0.2498], ["O", 0.3386, 0.004, 0.581], ["O", 0.2889, 0.1539, 0.171], ["B", 0.0252, 0.8134, 0.0312], ["O", 0.899, 0.5431, 0.3859], ["O", 0.0776, 0.5428, 0.6565], ["O", 0.2405, 0.5799, 0.7406], ["O", 0.6522, 0.6485, 0.095], ["O", 0.7905, 0.2056, 0.791], ["Sn", 0.5599, 0.0953, 0.0386], ["B", 0.894, 0.9423, 0.1178], ["O", 0.4891, 0.9653, 0.9758], ["O", 0.1014, 0.1232, 0.3648], ["Sn", 0.6983, 0.3162, 0.7221], ["B", 0.3673, 0.3987, 0.2958], ["B", 0.2773, 0.2649, 0.1684], ["O", 0.966, 0.7971, 0.9401], ["O", 0.7364, 0.9541, 0.7325], ["O", 0.8807, 0.7788, 0.7759], ["Sn", 0.625, 0.1218, 0.2719], ["Sn", 0.4172, 0.8662, 0.5473], ["O", 0.8784, 0.0253, 0.6279], ["O", 0.6637, 0.0206, 0.1497], ["O", 0.3802, 0.8607, 0.1987], ["O", 0.5269, 0.5352, 0.3818], ["O", 0.7949, 0.5758, 0.9927], ["O", 0.4744, 0.6995, 0.135], ["O", 0.885, 0.1947, 0.2848], ["O", 0.9717, 0.2752, 0.9309], ["O", 0.2081, 0.1165, 0.6653], ["B", 0.5514, 0.4709, 0.2956], ["B", 0.2456, 0.0114, 0.6399], ["O", 0.4751, 0.1139, 0.1949], ["O", 0.3443, 0.4674, 0.3807], ["Sn", 0.6356, 0.382, 0.1134], ["O", 0.6121, 0.8367, 0.1238], ["O", 0.6677, 0.2419, 0.3743], ["B", 0.1516, 0.6264, 0.6906], ["O", 0.4711, 0.959, 0.783], ["B", 0.7624, 0.6349, 0.0855], ["B", 0.4716, 0.2615, 0.6854], ["B", 0.0728, 0.0189, 0.3943], ["B", 0.2022, 0.8154, 0.6496], ["O", 0.8916, 0.0339, 0.1831], ["O", 0.784, 0.3888, 0.0515], ["O", 0.6582, 0.1018, 0.8918], ["O", 0.8065, 0.427, 0.6628], ["O", 0.4012, 0.5923, 0.516], ["B", 0.8158, 0.9387, 0.6544], ["O", 0.142, 0.7685, 0.2473], ["Sn", 0.9931, 0.2375, 0.3974], ["O", 0.0076, 0.3909, 0.7772], ["Sn", 0.8256, 0.7571, 0.2897]]}, "structure_after_r2scan": {"lattice_angstrom": [[12.182, -0.169, -0.474], [-0.169, 11.935, -0.321], [-0.474, -0.321, 12.375]], "sites_fractional": [["B", 0.5835, 0.7211, 0.1296], ["B", 0.7821, 0.6021, 0.4467], ["B", 0.7168, 0.8941, 0.1539], ["O", 0.2194, 0.403, 0.9199], ["O", 0.6468, 0.4751, 0.2405], ["B", 0.8968, 0.1235, 0.1666], ["B", 0.1992, 0.731, 0.2105], ["B", 0.2475, 0.3049, 0.964], ["O", 0.4178, 0.8489, 0.3875], ["O", 0.4516, 0.1842, 0.9659], ["O", 0.9449, 0.0004, 0.4682], ["B", 0.4795, 0.6416, 0.5951], ["O", 0.8675, 0.6615, 0.667], ["O", 0.9439, 0.2148, 0.1216], ["O", 0.9927, 0.7745, 0.3671], ["O", 0.8621, 0.8505, 0.6308], ["O", 0.8295, 0.6592, 0.1821], ["B", 0.393, 0.7369, 0.1861], ["B", 0.8913, 0.7698, 0.7013], ["O", 0.733, 0.5327, 0.5131], ["B", 0.7575, 0.1641, 0.8776], ["O", 0.176, 0.9188, 0.6458], ["O", 0.5579, 0.9892, 0.5594], ["O", 0.9821, 0.8432, 0.1498], ["O", 0.2992, 0.6791, 0.206], ["B", 0.5938, 0.056, 0.4785], ["O", 0.2684, 0.2122, 0.8988], ["O", 0.8259, 0.1688, 0.9691], ["O", 0.2932, 0.7719, 0.5868], ["Sn", 0.181, 0.4298, 0.7686], ["O", 0.779, 0.9033, 0.2618], ["O", 0.6434, 0.4084, 0.8451], ["O", 0.6913, 0.3388, 0.5468], ["B", 0.6598, 0.2523, 0.4677], ["O", 0.9563, 0.3916, 0.3286], ["O", 0.1318, 0.7266, 0.6659], ["B", 0.9913, 0.7439, 0.8794], ["O", 0.3701, 0.2081, 0.6788], ["O", 0.2056, 0.3122, 0.6612], ["B", 0.916, 0.2296, 0.0155], ["B", 0.4775, 0.4726, 0.7122], ["O", 0.0948, 0.9504, 0.3653], ["Sn", 0.6006, 0.0368, 0.7227], ["B", 0.2557, 0.2121, 0.6601], ["O", 0.3707, 0.0197, 0.2988], ["O", 0.1345, 0.7283, 0.1144], ["O", 0.0096, 0.6319, 0.8679], ["B", 0.3908, 0.0803, 0.2124], ["B", 0.3945, 0.9069, 0.2991], ["B", 0.4372, 0.9739, 0.8585], ["O", 0.6199, 0.0184, 0.3803], ["B", 0.9022, 0.4562, 0.4004], ["O", 0.3019, 0.2956, 0.2579], ["B", 0.4309, 0.5292, 0.4206], ["O", 0.4544, 0.4554, 0.8177], ["B", 0.7787, 0.4336, 0.548], ["O", 0.5154, 0.7492, 0.5994], ["O", 0.4862, 0.3732, 0.6472], ["B", 0.959, 0.3719, 0.8859], ["O", 0.8731, 0.4472, 0.891], ["O", 0.6483, 0.2221, 0.1224], ["O", 0.8496, 0.1736, 0.4931], ["O", 0.2497, 0.3029, 0.0742], ["Sn", 0.9332, 0.5396, 0.746], ["O", 0.8697, 0.3965, 0.4871], ["B", 0.3553, 0.1425, 0.9135], ["O", 0.7953, 0.8632, 0.0746], ["B", 0.0812, 0.8364, 0.3424], ["B", 0.5425, 0.4288, 0.8866], ["O", 0.5291, 0.4239, 0.9934], ["B", 0.8668, 0.0638, 0.513], ["B", 0.8184, 0.483, 0.9837], ["O", 0.5056, 0.5745, 0.6818], ["O", 0.344, 0.0363, 0.8649], ["O", 0.7494, 0.7051, 0.422], ["O", 0.5619, 0.2092, 0.7098], ["O", 0.6019, 0.169, 0.5108], ["O", 0.4681, 0.3967, 0.2381], ["O", 0.3312, 0.004, 0.5646], ["O", 0.3098, 0.1296, 0.1486], ["B", 0.047, 0.7881, 0.0797], ["O", 0.8731, 0.5635, 0.3916], ["O", 0.0737, 0.5319, 0.6655], ["O", 0.248, 0.5788, 0.7392], ["O", 0.6505, 0.6447, 0.0817], ["O", 0.7833, 0.2129, 0.7843], ["Sn", 0.567, 0.0862, 0.0293], ["B", 0.8946, 0.9086, 0.115], ["O", 0.5029, 0.9503, 0.9473], ["O", 0.0496, 0.1392, 0.3785], ["Sn", 0.6922, 0.3277, 0.7161], ["B", 0.3709, 0.3828, 0.2895], ["B", 0.2874, 0.2409, 0.1569], ["O", 0.0225, 0.8043, 0.973], ["O", 0.728, 0.942, 0.7309], ["O", 0.94, 0.8047, 0.8005], ["Sn", 0.6609, 0.1171, 0.2626], ["Sn", 0.4173, 0.8673, 0.5447], ["O", 0.7936, 0.0244, 0.581], ["O", 0.6825, 0.014, 0.1323], ["O", 0.3939, 0.8525, 0.1983], ["O", 0.5291, 0.5403, 0.3728], ["O", 0.8082, 0.5937, 0.9989], ["O", 0.4808, 0.6802, 0.1509], ["O", 0.8382, 0.1479, 0.2582], ["O", 0.9818, 0.2952, 0.9581], ["O", 0.1968, 0.1148, 0.6397], ["B", 0.5481, 0.4737, 0.2845], ["B", 0.2381, 0.0092, 0.6165], ["O", 0.498, 0.0957, 0.1851], ["O", 0.3522, 0.4512, 0.3772], ["Sn", 0.6401, 0.3841, 0.1045], ["O", 0.618, 0.8274, 0.154], ["O", 0.6783, 0.259, 0.3623], ["B", 0.1554, 0.6196, 0.6871], ["O", 0.4709, 0.9494, 0.7551], ["B", 0.763, 0.6411, 0.0914], ["B", 0.465, 0.2636, 0.6768], ["B", 0.0292, 0.0304, 0.4049], ["B", 0.2036, 0.8082, 0.632], ["O", 0.9174, 0.0216, 0.1271], ["O", 0.786, 0.4026, 0.0483], ["O", 0.6572, 0.1069, 0.882], ["O", 0.81, 0.4355, 0.6693], ["O", 0.4129, 0.5893, 0.5111], ["B", 0.796, 0.9363, 0.6483], ["O", 0.1711, 0.7844, 0.3029], ["Sn", 0.9275, 0.2419, 0.3804], ["O", 0.0159, 0.3925, 0.7979], ["Sn", 0.8401, 0.7629, 0.311]]}, "run_times": ["r²SCAN and HSE06 on the channel's crystal in our DFT code (8 atoms): 8 s on 16 vCPUs (Intel Xeon).", "melt, quench and vibrations of the glass with PET-MAD, 6 runs (130 atoms): 2,606 to 3,241 s each on 4 vCPUs (AMD EPYC).", "r²SCAN relaxation of the glass in our DFT code, 6 runs (130 atoms): 393 to 1,575 s each on 16 vCPUs (Intel Xeon).", "levels of the glass in our DFT code, once with HSE06 and twice with dielectric-dependent PBE0, 6 runs (130 atoms): 357 to 1,425 s each on 16 vCPUs (Intel Xeon).", "melt and quench of the insulator on the channel with PET-MAD, 10 runs (297 atoms): 639 to 1,884 s each on 16 vCPUs (AMD EPYC, Intel Xeon).", "r²SCAN relaxation of the stack in our DFT code, 10 runs (393 atoms): 293 to 904 s each on 16 vCPUs (Intel Xeon)."]}